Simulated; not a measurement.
{"formula": "YAlS3", "space_group": "Ama2", "property": "relaxed structure and formation energy", "method": {"name": "r²SCAN+rVV10", "program": "dft", "known_error": "On layered crystals in our tests, it missed measured formation enthalpies by 0.08 eV per atom and volumes by 1.9% on average. Its competing phases and elements may have used any of our builds. Put on one zero, their energies agreed within 0.13 meV per atom in nine of ten, but about one magnetic run in fifty ended in another state."}, "notes": ["A learned potential took the relaxation's first steps, and DFT finished it. No distortion of lower symmetry was looked for, except any that an order of spins or orbitals brings, so the crystal may be unstable against one.", "The hull is built from a list of measured and predicted phases of these elements, in the same method. Most of those were relaxed by a learned potential and then loosely by DFT, which in a few left the potential's cell as it was.", "In our tests the cohesive energies of 22 transition metals missed by 0.4 eV per atom on average, and a compound carries its elements' errors in proportion.", "A label such as S1 counts that element's sites, in the structure's order.", "The formation energy is relative to hcp Y (ferromagnetic in r²SCAN+rVV10, unlike the real metal; the moments lower that metal by about 40 meV per Y atom), fcc Al and orthorhombic S₈.", "Our list of phases has no other structure of this formula, so none was compared.", "The gap in r²SCAN+rVV10 is typically 20 to 30% too narrow, by our tests."], "caution": "Some of these results are doubtful; see the notes after them.", "values": {"formation_energy_eV_per_atom": -1.792, "energy_above_hull_meV_per_atom": 65, "cohesive_energy_eV_per_atom": 5.26, "band_gap_eV": 2.68, "gap_is_direct": true, "least_direct_gap_eV": 2.68, "density_g_per_cm3": 2.78, "volume_Å3_per_atom": 25.34, "magnetic_order": "none", "dimensions_of_bonding": 2, "is_polar": true, "nearest_neighbours_Å": {"Al–S": 2.21, "Y–S": 2.66}, "neighbours": {"Y": "6 S (2 at 2.66, 2 at 2.75 and 2 at 2.77 Å) [YS₆ octahedron, angles 80 to 97°]", "Al": "4 S (1 at 2.21 and 3 at 2.30 Å) [AlS₄ tetrahedron, angles 101 to 119°]", "S1": "2 Al at 2.30 Å (114° apart) and 1 Y at 2.75 Å", "S2": "1 Al at 2.30 Å and 3 Y (1 at 2.75 and 2 at 2.77 Å)", "S3": "1 Al at 2.21 Å and 2 Y at 2.66 Å"}, "shortest_distances_of_other_pairs_Å": {"Y–Al": 3.54, "Y–Y": 3.86, "Al–Al": 3.86}, "lowest_mixture_of_other_formulas": [{"formula": "Y3Al5S12", "space_group": "Ia-3d", "share_of_atoms": 0.533, "formation_energy_eV_per_atom": -1.711, "structure_is_from": "Alexandria"}, {"formula": "Y9Al5S21", "space_group": "R3", "share_of_atoms": 0.467, "formation_energy_eV_per_atom": -2.024, "structure_is_from": "the Materials Project"}], "energy_above_that_mixture_meV_per_atom": 65}, "structure": {"cell": {"a": 3.864, "b": 20.73, "c": 6.327}, "sites": [["Y", "4b", 0.25, 0.17, 0], ["Al", "4b", 0.25, 0.3828, 0.0651], ["S", "4b", 0.25, 0.0735, 0.7008], ["S", "4b", 0.25, 0.2833, 0.2273], ["S", "4b", 0.25, 0.3883, 0.7163]], "relaxed_in": "r²SCAN+rVV10", "before_relaxation": {"source": "a calculated one from the Alexandria database", "space_group": "Ama2", "cell": {"a": 3.87, "b": 22.303, "c": 6.394}, "sites": [["Y", "4b", 0.25, 0.1747, 0], ["Al", "4b", 0.25, 0.3746, 0.0681], ["S", "4b", 0.25, 0.0834, 0.7039], ["S", "4b", 0.25, 0.2816, 0.228], ["S", "4b", 0.25, 0.3784, 0.7198]]}}, "notes_on_the_results": {"notes": ["In a separate calculation of its elastic constants at 0 K, a strain lowered the structure's energy, so it came out mechanically unstable. These values are for it undistorted.", "Through its 6 S, Y shares edges with 2 Y and 2 Al, and corners with 4 Y (Y–S–Y 129°) and 3 Al. Through its 4 S, Al shares edges with 2 Y, and corners with 3 Y and 2 Al (Al–S–Al 114°).", "The strongest bonds, judged by their lengths, form layers, and the shortest contact between those is S–S at 3.61 Å.", "No moments survive from a start with parallel spins.", "The band gap is direct, at Γ. The valence bands are as high at a point near k = (0.05, 0, 0.08), to within 0.01 eV. Here k is in the reciprocal axes of the conventional cell."]}, "run_times": {"relaxation_and_ground_state": ["The learned potential PET-MAD, first guess at the structure, which DFT may not use (10 atoms): 10 s on 4 vCPUs (AMD EPYC).", "r²SCAN+rVV10 single point (10 atoms, 36 k-points, spin-polarised): 13 s on 4 vCPUs (Intel Xeon 6975P-C).", "r²SCAN+rVV10 relaxation (10 atoms, 36 k-points, 8 steps): 17 s on 4 vCPUs (Intel Xeon Platinum 8375C).", "r²SCAN+rVV10 relaxation (10 atoms, 144 k-points, 2 steps): 5 s on 16 vCPUs (AMD EPYC).", "r²SCAN+rVV10 single point with band energies, 3 runs (10 atoms, 36 k-points): from 9 s (bands at 7 k-points) to 13 s (bands at 61 k-points) on 4 vCPUs, summing to 33 s.", "Together these used 6.2 vCPU-minutes."]}}